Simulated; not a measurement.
{"step": "SiH3SiH* → SiH3* + SiH*", "face": "NbSi₂(10-12)", "about": "Part of a network of reactions for the thermal atomic layer deposition of NbSi2 on itself. The slab was cut from the crystal at rev-vdW-DF2's lattice (a = 4.810, c = 6.607 Å), and is 7.6 Å thick, with its lowest 52% of atoms held and Si outermost. In rev-vdW-DF2 it had the lowest surface energy, by only 1 to 3%, of 24 endings of 6 low-index faces that aren't polar, each in its smallest cell, at chemical potentials midway between those of the film's equilibria with its two neighbouring solids. In rev-vdW-DF2's tests of this slab with Cl, CO and an adatom, a finer k-mesh than the energies' moved an energy of adsorption by up to 0.006 eV (0.5%), a wider cell (where the site was the same) by 0.01 eV (1.0%), and more held layers by 0.03 eV (2.5%), where the percentages are of those energies' mean size.", "method": "Plane-wave PAW DFT in our DFT code. rev-vdW-DF2 made the structures and vibrations, from starts that learned potentials proposed, and r²SCAN+rVV10, optB88-vdW and RPBE are single points on those structures. optB88-vdW is close kin to rev-vdW-DF2, so their agreement shows little, and RPBE has no dispersion, so it binds large fragments too weakly. A star marks what is adsorbed. Each fragment is alone in its cell on a clean face, where a film that grows is crowded and rough. Energies are electronic, with no zero-point energy unless they say so. The slab is Nb27Si60, with its lowest 45 atoms held, in a cell of 1.53 nm² by 22.5 Å, with a dipole correction. Its k-mesh is 2×2 shifted for structures and 3×3 shifted for energies, which are extrapolated from a Gaussian smearing of 0.2 eV. Each energy had a search for lower electronic states. rev-vdW-DF2's also tested for a magnet, and the other methods have spin only where it found one. Wavenumbers are with the slab held still, so by the reduced mass the stretch of a bond to one of its atoms is too low, by up to about half where that atom is much the lighter. Reactants and products are each at their lowest found, and apart, from runs that aren't among those timed here. Atoms count as bonded within 1.22 times the sum of their covalent radii plus 0.1 Å, and hollows of different stacking aren't told apart.", "search": "The learned potential PET-MAD began 18 scans and 40 guesses with the bonds half made, and refined the lowest, which it also tried at 24 other places. Another learned potential climbed from 32 copies of the lowest tops. DFT tried 3 of the lowest paths, and a lower one may exist. Moves between sites and conformers are taken to be faster than the step. One calculator jumped between all these structures, which is the likely cause of any warning on its trajectory's energy.", "known_errors": ["Against 15 barriers of small molecules on Ru, Rh, Ir and NiAl, derived from measurements (three are those of functionals that match molecular beams, one of them RPBE), the mean absolute error was 0.41 eV (46% of the mean size) in rev-vdW-DF2, 0.50 (55%) in r²SCAN+rVV10, 0.35 (39%) in optB88-vdW and 0.16 (18%) in RPBE. On average rev-vdW-DF2 put the 7 from the gas 0.56 eV (77%) too low, the 5 splittings on the surface 0.29 eV (31%) too low and the 3 recombinations 0.28 eV (22%) too high. In rev-vdW-DF2, 29 differences between them of over 0.2 eV (0.87 on average) were 58% off, and 86% had the right sign. So rev-vdW-DF2 missed our pass mark (0.2 eV and 25%, with differences under 50% off and 85% right in sign). RPBE met it. Trends between faces are barely tested. No measured case had a halogen, a precursor or a large ligand, or was on Mo or a silicide.", "A random 162 steps were searched again on PET-MAD alone, about three times as hard and from another seed. In rev-vdW-DF2 its top was over 0.1 eV lower (about 14% of a typical barrier) in 24, and that much higher in 11. Only 10 of the lower ones were converged saddles that lead to the products, and those were at most 0.5 eV lower.", "As a test of the program alone, VASP made r²SCAN+rVV10 single points on the same structures for 1099 steps of smaller fragments without spin. Its barriers differed from our DFT code's by a mean 0.004 eV (0.6% of their mean size), and by at most 0.03."], "outcome": "The top is a saddle that was converged on DFT's forces, with a negative curvature along its mode. DFT relaxations from its two sides gave the structures before and after it. Those could stop at 0.05 eV/Å, so either may be a shelf and no true minimum.", "top_above_the_reactants_eV": {"rev-vdW-DF2": 0.53, "r²SCAN+rVV10": 0.71, "optB88-vdW": 0.49, "RPBE": 0.59, "range": "0.22 eV, 38% of their mean size (0.22 eV without RPBE)"}, "reaction_energy_eV": {"rev-vdW-DF2": -0.37, "r²SCAN+rVV10": -0.35, "optB88-vdW": -0.5, "RPBE": -0.37, "range": "0.15 eV, 38% of their mean size (0.15 eV without RPBE)", "signs": "agree"}, "rates": {"about": "By transition-state theory, at kT/h over the highest in free energy of the top and the two sides, with no tunnelling, diffusion or count of equivalent paths. Where two fragments meet, a constant is per site, and is to be multiplied by both coverages. The adsorbate's atoms vibrate harmonically on a rigid slab, with imaginary modes and those under 50 cm⁻¹ raised to that, which understates the entropy of what is loosely bound.", "°C": [200, 300, 400], "forward": {"rev-vdW-DF2_zero_point_change_to_the_top_eV": -0.01, "rev-vdW-DF2_prefactor_over_the_top_at_300_°C_per_s": "3.3e+12", "log10_rate_constant_per_s": {"rev-vdW-DF2": [7.0, 8.0, 8.7], "r²SCAN+rVV10": [5.1, 6.4, 7.3], "optB88-vdW": [7.4, 8.3, 8.9], "RPBE": [6.4, 7.5, 8.2], "range": [2.3, 1.9, 1.6], "range_without_RPBE": [2.3, 1.9, 1.6]}}, "backward": {"rev-vdW-DF2_zero_point_change_to_the_top_eV": -0.06, "rev-vdW-DF2_prefactor_over_the_top_at_300_°C_per_s": "2.0e+12", "log10_rate_constant_per_s": {"rev-vdW-DF2": [3.3, 4.9, 6.0], "r²SCAN+rVV10": [1.6, 3.5, 4.8], "optB88-vdW": [2.3, 4.1, 5.3], "RPBE": [2.8, 4.4, 5.6], "range": [1.7, 1.4, 1.2], "range_without_RPBE": [1.7, 1.4, 1.2]}}}, "in_rev-vdW-DF2": {"apart": {"SiH3SiH*": "Si to 1 Nb and 2 Si; Si to 2 Nb and 2 Si; H to 1 Nb (×2)", "SiH3*": "Si to 1 Nb and 1 Si; H to 1 Nb", "SiH*": "Si to 2 Nb and 2 Si"}, "along_the_path": {"before": {"eV_against_the_top_on_the_structures_mesh": -0.52, "parting_Si1–Si3_Å": 2.49, "bonded": "Si to 1 Nb and 2 Si; Si to 2 Nb and 2 Si; H to 1 Nb (×2)"}, "top": {"eV_against_the_top_on_the_structures_mesh": 0.0, "parting_Si1–Si3_Å": 3.33, "bonded": "Si to 1 Nb and 1 Si; Si to 2 Nb and 2 Si; H to 1 Nb (×2)"}, "after": {"eV_against_the_top_on_the_structures_mesh": -0.88, "parting_Si1–Si3_Å": 4.26, "bonded": "Si to 2 Nb and 2 Si (×2); H to 1 Nb (×2)"}}, "at_the_top": {"bonds_to_the_slab_Å": {"Si1–Si(s)": [2.28], "Si1–Nb(s)": [2.48], "Si3–Si(s)": [2.58, 2.59], "Si3–Nb(s)": [2.63, 2.69], "H4–Nb(s)": [1.92], "H5–Nb(s)": [1.93]}, "own_bonds_Å": {"Si1–H2": 1.5, "Si3–H4": 1.74, "Si3–H5": 1.7, "Si3–H6": 1.5}, "bader_charge_e": -0.54, "bader_charges_e": {"Si1": 0.52, "H2": -0.6, "Si3": 1.22, "H4": -0.52, "H5": -0.55, "H6": -0.61}, "work_function_eV": {"clean": 4.98, "with_it": 4.74}, "d_band_centre_of_the_bonded_atoms_when_clean_eV": 0.62, "largest_move_of_a_slab_atom_Å": 0.24, "wavenumbers_cm-1": "142i 196 226 238 268 341 367 486 501 534 590 640 983 1141 1360 1383 2101 2111", "structure_Å": "Si1 0.00 0.00 0.93; H2 -0.23 0.09 2.41; Si3 3.24 0.72 1.02; H4 3.63 2.41 0.87; H5 4.83 0.14 1.21; H6 3.09 0.87 2.50; Nb(s) 0.32 -1.15 -1.24; Si(s) 1.16 1.53 -0.30; Nb(s) 3.60 2.42 -1.05; Nb(s) 4.96 -0.40 -0.63; Si(s) 2.52 -1.56 0.06"}}, "run_times": ["a search for a fragment's poses with the learned potential PET-MAD (93 atoms): 331 s on 16 vCPUs (AMD EPYC).", "a search for a step's saddles with the learned potential PET-MAD (93 atoms): 1,030 s on 16 vCPUs (AMD EPYC).", "rev-vdW-DF2 search for a saddle and its ends in our DFT code, with the learned potential PET-MAD choosing the steps, 3 runs (93 atoms): 282 to 3,254 s each on 16 vCPUs (AMD EPYC).", "rev-vdW-DF2 relaxation of a slab in our DFT code (87 atoms): 33 s on 16 vCPUs (AMD EPYC).", "rev-vdW-DF2 single point on a slab in our DFT code, with a search for lower electronic states, 3 runs (87 to 93 atoms): 16 to 239 s each on 16 vCPUs (AMD EPYC).", "r²SCAN+rVV10 single point on a slab in our DFT code, with a search for lower electronic states, 2 runs (87 to 93 atoms): 126 to 164 s each on 16 vCPUs (AMD EPYC).", "optB88-vdW single point on a slab in our DFT code, with a search for lower electronic states, 2 runs (87 to 93 atoms): 36 to 64 s each on 16 vCPUs (AMD EPYC).", "RPBE single point on a slab in our DFT code, with a search for lower electronic states, 2 runs (87 to 93 atoms): 31 to 45 s each on 16 vCPUs (AMD EPYC).", "searches for saddles and their ends with a learned potential, and not DFT (93 atoms): 26 s on one shared H100.", "rev-vdW-DF2 force constants of an adsorbate by finite differences in our DFT code (93 atoms): 592 s on 16 vCPUs (Intel Xeon)."]}